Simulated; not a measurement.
{"formula": "AgCrSnSe3", "space_group": "Cmcm", "property": "lattice thermal conductivity", "of": {"temperature_K": 300}, "method": {"name": "the phonons' Boltzmann equation with three-phonon, four-phonon and isotope scattering but none by spins, and wave-like tunnelling between branches, on forces from r²SCAN", "program": "The DFT code, phono3py 4.13 and FourPhonon 1.3, with our own scripts for the force constants", "known_error": "In our tests near 300 K, some in PBEsol, crystals that were too anharmonic for this method or had imaginary modes came out at 0.3 to 4 times the measured value."}, "notes": ["The crystal is taken as perfectly ordered, and any mixing of its elements on one kind of site, as in a solid solution, would usually lower the conductivity, and greatly if their masses differ widely.", "The forces are those of the antiferromagnetic state that was calculated, at 0 K. Heat that the spins carry is left out, and so is their scattering of phonons. That scattering would lower the lattice's part, above all where the spins are disordered. In our test at 300 K, MnF₂, MnO and MnTe, and NiO and Fe₂O₃ with a U, came out at 0.7 to 1.4 times their measured conductivities, but Cr₂O₃ at 3.4 times.", "Wavevectors q are in the reciprocal axes of the conventional cell.", "The values leave out spin–orbit coupling.", "The remaining notes are on the crystal's structure and ground state.", "r²SCAN can choose the wrong magnetic order, or give one to a crystal that really has none."], "caution": "Some of these results are doubtful; see the notes after them.", "structure": {"cell": {"a": 3.771, "b": 14.63, "c": 10.288}, "sites": [["Ag", "4c", 0, 0.3225, 0.25], ["Cr", "4a", 0, 0, 0], ["Sn", "4c", 0, 0.6703, 0.25], ["Se", "4c", 0, 0.0372, 0.25], ["Se", "8f", 0, 0.3835, 0.0194]], "relaxed_in": "r²SCAN", "starting_structure": "a calculated one from the Open Quantum Materials Database"}, "values": {"conductivity_W_per_m_K": null}, "ground_state": {"method": "r²SCAN", "program": "dft", "energy_above_hull_meV_per_atom": 56, "magnetic_order": "antiferromagnetic"}, "notes_on_the_results": {"notes": ["The conductivity isn't settled, since at 300 K the calculated widths of its phonons are on average 14.1% of their frequencies, and we trust this perturbation theory only up to 8%. Without four-phonon scattering, whose calculated rates are unsure once they are so high, the mean width would be 9.3%. The fitted force constants give no imaginary phonon.", "The solution itself came to 0.80 W/(m K), as a mean over directions. That and the figures below may be far off, and count as no values. In our tests, crystals that were too anharmonic mostly came out at 0.4 to 0.9 times their measured conductivities, but CuI at 4 times. The force constants were fitted to the forces in 58 randomly displaced supercells, with Born charges found by perturbation theory with PBEsol+U, on the crystal as relaxed in that, with a U of 2.8 eV on Cr.", "By direction, the solution came to 1.09 W/(m K) along a, 0.45 along b and 0.86 along c.", "The heat capacity is 1.68 MJ/(m³ K). In displacements as large as classical thermal motion's, the cubic forces are 21% of the harmonic ones. The strongest bonds set that figure, which says little of a loosely held atom. Over all the modes, most of which carry little heat, the phonons' widths are on average 14.1% of their frequencies, and would be 9.3% without four-phonon scattering. Four-phonon collisions make 37% of the scattering of those that carry the heat.", "Half of the heat is carried by phonons below 23 cm⁻¹, and nine tenths below 155, in a spectrum that reaches 274. Half is carried by free paths of over 8.1 nm, in modes that hold 0.72% of the heat capacity. Half is carried by phonons that are faster than 1.6 km/s, and half by those that live longer than 4.8 ps. These medians follow whichever modes still carry the heat, so more scattering can raise them. Those figures are of the mean over directions. In the worst one, half of the heat is carried by modes that hold 0.02% of the heat capacity, and the carriers' velocities have a median component that way of 1.6 km/s, and their lifetimes a median of 34 ps. In the best, those are 0.50%, 1.5 km/s and 3.6 ps.", "By frequency, in steps of 25 cm⁻¹ from zero, the shares of the heat are 54, 8, 11, 5, 5, 7, 3, 2, 1 and 2%, with 3% above 250. By branch, counted from the lowest at each wavevector, the first 6 carry 23, 28, 7, 1, 2 and 2%, and the other 30 together 36%.", "These are the 8 modes with the largest shares of the heat on this mesh of 750 wavevectors, each with its number of equivalent wavevectors, its frequency, speed and lifetime, and their joint share: branch 2 at q = (1/15, 0, 0), ×2, 12 cm⁻¹, 2.0 km/s, 220 ps, 10.6%; branch 1 at q = (0, 1/5, 0), ×2, 7 cm⁻¹, 1.6 km/s, 190 ps, 4.2%; branch 2 at q = (1/15, 1/5, 0), ×4, 14 cm⁻¹, 1.8 km/s, 48 ps, 3.1%; branch 2 at q = (0, 1/5, 0), ×2, 8 cm⁻¹, 1.8 km/s, 99 ps, 2.7%; branch 2 at q = (0, 0, 1/5), ×2, 13 cm⁻¹, 1.9 km/s, 52 ps, 2.6%; branch 1 at q = (0, 0, 1/5), ×2, 10 cm⁻¹, 1.7 km/s, 62 ps, 2.5%; branch 1 at q = (1/15, 0, 0), ×2, 11 cm⁻¹, 1.8 km/s, 48 ps, 2.0%; branch 2 at q = (0, 1/5, 1/5), ×4, 15 cm⁻¹, 1.8 km/s, 29 ps, 2.0%. The modes nearest Γ also stand for the longer waves that the mesh misses, so their shares, and those of the lowest frequencies, depend on the mesh. The four-phonon rates are sampled at random, so the lifetime and share of a mode that is scattered mostly that way can be far off.", "It would be 72% higher without four-phonon scattering, 1% higher with one isotope of each element, and the same by relaxation times, which treat every collision as resisting the flow. Tunnelling between modes gives 23% of it, or 0.19 W/(m K), which is left out of the shares of the heat above. Our own correction for the longest sound waves, which phono3py's mesh samples poorly, gives 12% of the conductivity. In grains of 100 nm, whose walls scatter every phonon, it is 0.63 W/(m K), or 79% as much. That includes 0.19 W/(m K) of tunnelling, which was calculated again with the walls' scattering added to the modes' widths. Of the heat in those grains, tunnelling aside, half is carried below 56 cm⁻¹ and nine tenths below 183, and the lowest three branches carry 44%. With tunnelling, the conductivity within such a grain is 0.82 W/(m K) along a, 0.30 along b and 0.76 along c. Tunnelling isn't calculated again for the mean values without four-phonon scattering and with one isotope of each element, but is held at 0.19 W/(m K).", "By the fitted force constants, the lowest optical mode at Γ is 36 cm⁻¹, moving the atoms mostly along a, with 87% of its kinetic energy on Ag; and the lowest mode of the waves that double the cell, at q = (1/2, 1/2, 0), is 12 cm⁻¹, moving the atoms mostly along a, with 87% of its kinetic energy on Ag and 11% on Sn. Under 40 cm⁻¹ the fit can be off by tens of cm⁻¹, and can hide a weak instability. A mode can be low because its atoms are heavy, so these shares needn't show which atom is held most loosely.", "At 300 K its phonons are strongly damped. Heat then also shifts their frequencies, which is left out, and can change the value by a third or more.", "Its harmonic spectrum, by frozen waves, leaves it unsettled whether any mode is imaginary.", "The remaining notes are on the crystal's structure and ground state.", "Without a U, the gap in r²SCAN of a compound with moments on an open d shell can be several times too narrow."]}, "run_times": {"this_property": ["Drawing of randomly displaced supercells: 2 s on 4 vCPUs (Intel Xeon).", "r²SCAN single point, 62 runs (spin-polarised): from 38 s (72 atoms, 5 k-points) to 5.3 min (96 atoms, 2×2×2 k-mesh) on 16 vCPUs, summing to 96 min.", "PBEsol+U single point, 12 runs (24 atoms, spin-polarised): from 16 s (12 k-points, light settings) to 53 s (20 k-points) on 4 vCPUs (AMD EPYC), summing to 7.0 min.", "PBEsol+U single point, 2 runs (24 atoms, spin-polarised): 25 s (84 k-points) and 30 s (96 k-points) on 16 vCPUs (AMD EPYC).", "PBEsol+U search for the lowest filling of the orbitals, 2 runs (24 atoms, 6 k-points, spin-polarised, light settings): 33 to 44 s each on 4 vCPUs (AMD EPYC).", "PBEsol+U relaxation, 2 runs (24 atoms, spin-polarised): 29 s (40 k-points, 2 steps) and 44 s (32 k-points, 8 steps) on 16 vCPUs (AMD EPYC).", "PBEsol+U single point with band energies, 3 runs (24 atoms, 84 k-points, spin-polarised): from 30 s (bands at 15 k-points) to 44 s (bands at 77 k-points) on 16 vCPUs (AMD EPYC), summing to 1.8 min.", "PBEsol+U DFPT permittivity and Born charges with their ground state (24 atoms, 84 k-points, 264-point k-mesh for the density and further k-points of its own for the field's response, spin-polarised): 9.7 min on 32 vCPUs (Intel Xeon).", "phono3py and FourPhonon, phonon Boltzmann transport with three-phonon scattering and randomly sampled four-phonon processes, after a fit of force constants to given forces (12 atoms, 750 three-phonon q-points): 5.7 min on 16 vCPUs (Intel Xeon).", "Together these used 34 vCPU-hours."]}}